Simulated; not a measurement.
{"formula": "BiTiBO5", "space_group": "C2/c", "property": "electronic permittivity and Born charges", "method": {"name": "HSE06 perturbation theory, with the ions held, on the structure from r²SCAN", "program": "dft", "known_error": "In our tests of HSE06 on 19 crystals without moments, the electronic permittivity was typically 2% from the measured one, and at worst 35% too low."}, "notes": ["The indices and the reflectance, at normal incidence, hold well below the gap and above the vibrations, and the polarisability is by Clausius and Mossotti's relation. A single permittivity is a mean over directions, and the single index and the reflectance follow from the mean electronic permittivity. The principal indices are listed lowest first, and the birefringence is their spread.", "Tensors have x along a and y in the plane of a and b, and a Born tensor is that of the atom at its site's listed position, with a row for each direction of the field. An element's sites are numbered in the structure's order.", "The values leave out spin–orbit coupling."], "caution": "Some of these results are doubtful; see the notes after them.", "structure": {"cell": {"a": 6.373, "b": 8.538, "c": 6.892, "beta": 112.89}, "sites": [["Bi", "4e", 0, 0.3402, 0.25], ["Ti", "4a", 0, 0, 0], ["B", "4e", 0, 0.6821, 0.25], ["O", "4e", 0, 0.0747, 0.25], ["O", "8f", 0.0947, 0.2174, 0.6239], ["O", "8f", 0.1766, 0.4235, 0.903]], "relaxed_in": "r²SCAN", "starting_structure": "a calculated one from the Alexandria database"}, "values": {"electronic_permittivity": 5.52, "refractive_index": 2.35, "principal_refractive_indices": [2.3, 2.364, 2.382], "birefringence": 0.082, "reflectance_below_the_gap": 0.162, "electronic_polarisability_Å3_per_formula_unit": 12.4, "electronic_permittivity_tensor": [[5.34, 0, 0.14], [0, 5.59, 0], [0.14, 0, 5.62]], "born_charges_e": [{"site": "Bi", "mean": 4.99, "tensor": [[4.62, 0, 0.88], [0, 5.93, 0], [1.09, 0, 4.4]]}, {"site": "Ti", "mean": 6.16, "tensor": [[5.98, -0.54, -0.51], [-0.69, 5.08, 0.56], [-0.45, 1.69, 7.4]]}, {"site": "B", "mean": 3.12, "tensor": [[2.91, 0, -0.07], [0, 3.68, 0], [-0.61, 0, 2.77]]}, {"site": "O1", "mean": -3.4, "tensor": [[-1.84, 0, 1.69], [0, -3.01, 0], [1.73, 0, -5.34]]}, {"site": "O2", "mean": -2.72, "tensor": [[-2.67, 0.32, -0.04], [0.38, -3.03, -0.61], [0.01, -0.32, -2.46]]}, {"site": "O3", "mean": -2.71, "tensor": [[-3.17, -0.47, -0.95], [-0.36, -2.81, -0.02], [-0.89, -0.03, -2.15]]}]}, "ground_state": {"method": "r²SCAN", "program": "dft", "energy_above_hull_meV_per_atom": 92, "magnetic_order": "none"}, "notes_on_the_results": {"notes": ["The structure's stability wasn't tested in HSE06. In r²SCAN a vibration at Γ is imaginary, at 72i cm⁻¹.", "The remaining notes are on the crystal's structure and ground state.", "Without spin–orbit coupling, a wide gap in r²SCAN of an oxide of Bi is typically within about 10% of the measured edge of absorption."]}, "run_times": {"this_property": ["HSE06 single point (16 atoms, 30 k-points): 21 s on 16 vCPUs (Intel Xeon).", "HSE06 DFPT permittivity and Born charges with their ground state (16 atoms, 30 k-points, further k-points of its own for the field's response): 1.9 min on 16 vCPUs (Intel Xeon).", "Together these used 35 vCPU-minutes."]}}